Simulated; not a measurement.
{"formula": "Na3Al(HPO4)(PO4)(OH)", "space_group": "C2/m", "property": "phonon spectrum", "method": {"name": "harmonic phonons by finite displacements in r²SCAN", "program": "The DFT code for the forces and phonopy 4.13 for the interpolation, with our own scripts for the force constants and sums", "known_error": "In our tests of r²SCAN on insulators without moments, the highest optical frequency at Γ, without any longitudinal shift, was typically 1.3% from the measured one (91 crystals) and the entropy at 298 K 1.2% (62), with nine in ten within about 6 and 4%, but one soft polar mode was 30% too low."}, "notes": ["The force constants are from frozen waves at 6 distinct wavevectors, on a superlattice that is at least 14 Å across.", "The LO–TO splitting is from Born charges and ε∞ found by perturbation theory with r²SCAN.", "The optical frequencies at Γ are without the shift of the longitudinal modes.", "The sums over the modes are given whether or not the crystal survives to each temperature, and leave out anharmonicity and thermal expansion.", "An instability between the calculated wavevectors could be missed, as could a weak one to a uniform strain.", "The Debye temperature is that of a Debye spectrum with the same mean frequency, and can lie far from the usual one, which rests on the sound waves.", "The dispersion's lines are in the reciprocal axes of the conventional cell, and run from Γ up to the wave that doubles the primitive cell. A point with * is interpolated, which is least sure for the lowest branches, and can make a real mode imaginary. At ζ = 0 the longitudinal modes have their shift for that direction. Only the lowest and the highest modes are listed, and … stands for the rest.", "Wavevectors q are in the reciprocal axes of the conventional cell.", "The remaining notes are on the crystal's structure and ground state.", "The gap in r²SCAN is typically 20 to 30% too narrow, by our tests."], "values": {"has_imaginary_modes": false, "highest_frequency_cm-1": 3777, "optical_frequencies_at_gamma_cm-1": [38, 69, 104, 111, 114, 118, 137, 140, 147, 156, 158, 160, 169, 172, 176, 177, 178, 185, 186, 196, 205, 206, 207, 208, 231, 231, 236, 239, 240, 250, 250, 256, 263, 268, 276, 292, 308, 310, 313, 321, 323, 340, 354, 363, 366, 385, 408, 411, 416, 444, 444, 464, 476, 481, 484, 488, 500, 528, 548, 555, 556, 558, 570, 573, 576, 587, 599, 606, 606, 629, 656, 668, 679, 771, 809, 887, 894, 915, 926, 968, 978, 998, 1001, 1013, 1055, 1076, 1078, 1083, 1105, 1113, 1125, 1147, 1169, 1243, 1291, 2942, 3003, 3775, 3775], "highest_longitudinal_frequency_at_gamma_cm-1": 3777, "frequencies_at_zone_boundary_cm-1": {"q = (0, 0, 1/2)": [27, 64, 80, 80, 84, 98, 105, 123, 125, 134, 137, 140, 148, 155, 156, 157, 164, 168, 176, 182, 184, 185, 193, 199, 210, 214, 221, 225, 234, 240, 242, 244, 247, 247, 253, 254, 275, 280, 292, 310, 312, 332, 333, 334, 340, 347, 352, 371, 384, 414, 421, 423, 452, 452, 462, 468, 472, 479, 488, 501, 533, 541, 551, 556, 566, 575, 583, 588, 598, 600, 604, 625, 629, 667, 671, 680, 773, 808, 888, 899, 915, 926, 973, 983, 994, 1004, 1021, 1055, 1076, 1094, 1101, 1109, 1110, 1135, 1150, 1168, 1255, 1291, 2940, 3028, 3775, 3776], "q = (1, 0, 1/2)": [30, 60, 88, 89, 92, 99, 106, 108, 126, 128, 134, 136, 136, 141, 148, 161, 166, 167, 167, 185, 188, 190, 199, 211, 212, 223, 228, 230, 237, 238, 239, 243, 249, 250, 256, 258, 277, 280, 282, 301, 305, 315, 332, 339, 347, 351, 362, 371, 378, 408, 418, 419, 444, 448, 469, 471, 472, 479, 488, 500, 529, 546, 556, 557, 562, 576, 581, 591, 597, 601, 607, 610, 628, 660, 664, 693, 772, 809, 889, 897, 915, 926, 977, 983, 998, 1003, 1010, 1054, 1073, 1077, 1092, 1110, 1122, 1138, 1162, 1178, 1254, 1290, 2938, 3022, 3775, 3777], "q = (1, 0, 0)": [35, 55, 66, 78, 87, 111, 118, 120, 126, 131, 140, 141, 142, 155, 161, 163, 170, 170, 176, 184, 184, 188, 192, 193, 195, 205, 213, 216, 233, 235, 236, 241, 245, 247, 249, 268, 282, 292, 294, 301, 307, 316, 332, 338, 342, 352, 363, 368, 379, 401, 423, 425, 443, 450, 469, 476, 478, 482, 495, 502, 538, 551, 555, 556, 557, 568, 578, 581, 595, 599, 599, 613, 634, 655, 664, 703, 772, 809, 881, 900, 915, 926, 968, 983, 995, 1001, 1018, 1053, 1074, 1078, 1091, 1114, 1115, 1128, 1172, 1195, 1257, 1289, 2942, 3040, 3775, 3776], "q = (1/2, 1/2, 1/2)": [49, 54, 78, 91, 94, 101, 102, 119, 120, 131, 141, 141, 152, 154, 160, 169, 170, 173, 183, 186, 189, 196, 200, 208, 210, 210, 217, 222, 229, 232, 235, 236, 243, 254, 254, 261, 266, 272, 290, 300, 306, 310, 321, 338, 350, 353, 379, 385, 406, 411, 426, 430, 444, 448, 467, 472, 474, 476, 482, 483, 533, 549, 552, 552, 563, 569, 573, 575, 591, 599, 606, 607, 653, 657, 668, 676, 773, 811, 883, 895, 968, 971, 974, 974, 994, 996, 1009, 1032, 1065, 1066, 1101, 1112, 1136, 1140, 1151, 1173, 1250, 1290, 2938, 3016, 3776, 3776], "q = (1/2, 1/2, 0)": [53, 55, 83, 93, 95, 98, 108, 121, 129, 130, 147, 147, 153, 157, 161, 166, 169, 177, 187, 188, 188, 198, 200, 201, 205, 207, 209, 216, 225, 228, 234, 237, 245, 248, 258, 258, 262, 263, 290, 296, 305, 314, 334, 336, 337, 344, 386, 395, 406, 413, 426, 430, 446, 453, 465, 468, 472, 477, 480, 483, 533, 550, 553, 559, 562, 569, 570, 579, 589, 596, 605, 612, 647, 649, 668, 674, 772, 810, 884, 897, 965, 974, 983, 984, 994, 1001, 1010, 1017, 1079, 1088, 1096, 1105, 1127, 1137, 1161, 1171, 1245, 1290, 2942, 3010, 3775, 3775]}, "dispersion_cm-1": {"(ζ, 0, 0)": {"ζ = 0": [0, 0, 0, 38, 72, 111, 111, 114, 118, 137, 140, 147, 156, 158, 160, 169, 176, "…", 1291, 2943, 3044, 3775, 3776], "ζ = 1/2*": [34, 38, 41, 67, 81, 100, 110, 118, 129, 130, 141, 149, 150, 155, 156, "…", 1290, 2942, 3042, 3775, 3776], "ζ = 1": [35, 55, 66, 78, 87, 111, 118, 120, 126, 131, 140, 141, 142, 155, 161, "…", 1289, 2942, 3040, 3775, 3775]}, "(0, ζ, 0)": {"ζ = 0": [0, 0, 0, 45, 69, 104, 112, 114, 118, 138, 140, 147, 156, 158, 164, 169, 172, "…", 1291, 2943, 3003, 3775, 3775], "ζ = 1/2*": [49, 59, 81, 87, 98, 103, 109, 123, 128, 132, 141, 147, 150, 153, 161, "…", 1290, 2942, 3009, 3775, 3775], "ζ = 1": [35, 55, 66, 78, 87, 111, 118, 120, 126, 131, 140, 141, 142, 155, 161, "…", 1289, 2942, 3040, 3775, 3775]}, "(0, 0, ζ)": {"ζ = 0": [0, 0, 0, 38, 75, 111, 114, 114, 118, 137, 140, 147, 156, 158, 160, 171, 176, 177, "…", 1291, 2943, 3028, 3775, 3776], "ζ = 1/4*": [33, 42, 45, 64, 77, 104, 107, 116, 120, 135, 139, 145, 150, 158, 160, "…", 1291, 2941, 3028, 3775, 3776], "ζ = 1/2": [27, 64, 79, 80, 84, 98, 105, 123, 125, 134, 137, 140, 148, 155, 156, "…", 1291, 2940, 3028, 3775, 3776]}}, "density_of_states": {"bin_width_cm-1": 200, "percent_of_modes": [23, 25, 21, 7, 8, 10, 2, 0, 0, 0, 0, 0, 0, 0, 1, 1, 0, 0, 2]}, "mean_frequency_cm-1": 600, "mean_frequency_by_element_cm-1": {"Na": 195, "Al": 414, "H": 1654, "P": 649, "O": 511}, "debye_temperature_of_the_mean_frequency_K": 1151, "widest_gap_cm-1": 1646, "branch_groups": [{"branches": 60, "range_cm-1": [0, 508], "kinetic_energy_percent": {"O": 54, "Na": 30}}, {"branches": 16, "range_cm-1": [528, 705], "kinetic_energy_percent": {"O": 62, "P": 16, "H": 12}}, {"branches": 1, "range_cm-1": [771, 773], "kinetic_energy_percent": {"H": 95}}, {"branches": 1, "range_cm-1": [808, 811], "kinetic_energy_percent": {"H": 95}}, {"branches": 2, "range_cm-1": [881, 900], "kinetic_energy_percent": {"O": 73, "P": 24}}, {"branches": 8, "range_cm-1": [915, 1056], "kinetic_energy_percent": {"O": 63, "H": 21, "P": 16}}, {"branches": 8, "range_cm-1": [1065, 1203], "kinetic_energy_percent": {"O": 57, "P": 39}}, {"branches": 1, "range_cm-1": [1243, 1264], "kinetic_energy_percent": {"H": 80, "O": 12}}, {"branches": 1, "range_cm-1": [1289, 1291], "kinetic_energy_percent": {"H": 93}}, {"branches": 1, "range_cm-1": [2937, 2943], "kinetic_energy_percent": {"H": 93}}, {"branches": 1, "range_cm-1": [3003, 3062], "kinetic_energy_percent": {"H": 93}}, {"branches": 2, "range_cm-1": [3774, 3777], "kinetic_energy_percent": {"H": 94}}], "zero_point_energy_meV_per_atom": 111.6, "vibrational_free_energy_meV_per_atom": {"50 K": 111, "100 K": 110, "200 K": 103, "298 K": 90, "600 K": 18, "1000 K": -125}, "vibrational_entropy_J_per_K_mol_atoms": {"50 K": 1.1, "100 K": 3.9, "200 K": 10.3, "298 K": 15.8, "600 K": 28.7, "1000 K": 39.9}, "isochoric_heat_capacity_J_per_K_mol_atoms": {"50 K": 2.3, "100 K": 6.3, "200 K": 12.2, "298 K": 15.7, "600 K": 20.8, "1000 K": 22.8}, "isochoric_specific_heat_at_298_K_J_per_g_K": 0.879, "mean_on_site_force_constant_N_per_m": {"Na": 64, "Al": 318, "H": 249, "P": 1049, "O": 376}, "rms_displacement_along_one_axis_at_298_K_Å": {"Na": 0.156, "Al": 0.074, "H": 0.156, "P": 0.077, "O": 0.1}, "rms_displacement_along_one_axis_at_0_K_Å": {"Na": 0.072, "Al": 0.045, "H": 0.132, "P": 0.041, "O": 0.059}, "rms_displacement_by_axis_at_298_K_Å": {"Na": {"a": 0.149, "b": 0.134, "c": 0.171}, "Al": {"a": 0.077, "b": 0.066, "c": 0.079}, "H": {"a": 0.142, "b": 0.168, "c": 0.151}, "P": {"a": 0.075, "b": 0.076, "c": 0.078}, "O": {"a": 0.097, "b": 0.1, "c": 0.102}}}, "structure": {"cell": {"a": 15.23, "b": 7.046, "c": 7.018, "beta": 96.65}, "sites": [["Na", "4e", 0.25, 0.25, 0], ["Na", "4h", 0, 0.2349, 0.5], ["Na", "4i", 0.3874, 0, 0.7866], ["Al", "4f", 0.25, 0.25, 0.5], ["H", "4i", 0.0612, 0, 0.8971], ["H", "4i", 0.1916, 0, 0.6789], ["P", "4i", 0.1201, 0, 0.207], ["P", "4i", 0.3782, 0, 0.2752], ["O", "4i", 0.0264, 0, 0.2604], ["O", "4i", 0.1197, 0, 0.9791], ["O", "4i", 0.2414, 0, 0.6059], ["O", "4i", 0.3338, 0, 0.0697], ["O", "4i", 0.4781, 0, 0.2876], ["O", "8j", 0.1511, 0.321, 0.6163], ["O", "8j", 0.1715, 0.1799, 0.2733]], "relaxed_in": "r²SCAN", "starting_structure": "a calculated one from the Materials Project"}, "ground_state": {"method": "r²SCAN", "program": "dft", "energy_above_hull_meV_per_atom": 0, "magnetic_order": "none"}, "notes_on_the_results": {"notes": ["The zone's boundary is listed only where a wave doubles the cell. The softest mode there has 89% of its kinetic energy on Na. Na moves furthest."]}, "run_times": {"this_property": ["r²SCAN single point, 266 runs: from 9 s (34 atoms, 48 k-points) to 39 s (68 atoms, 24 k-points) on 16 vCPUs (AMD EPYC), summing to 99 min.", "r²SCAN DFPT permittivity and Born charges with their ground state (34 atoms, 36 k-points, further k-points of its own for the field's response): 22 s on 16 vCPUs (AMD EPYC).", "phonopy, phonon spectrum and thermal properties from given force constants (34 atoms): 16 s on 4 vCPUs (AMD EPYC).", "phonopy, phonon density of states from given force constants (34 atoms): 7 s on 4 vCPUs (AMD EPYC).", "phonopy, phonon dispersion from given force constants (34 atoms): 2 s on 4 vCPUs (AMD EPYC).", "Together these used 26 vCPU-hours."]}}